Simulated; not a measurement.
{"formula": "Nd3Ni6Ga2", "space_group": "Im-3m", "property": "electric field gradients and quadrupole couplings", "method": {"name": "r²SCAN", "program": "our DFT code", "known_error": "In our tests on 74 crystals, 83 quadrupole couplings of various elements lay typically 10% from the measured ones, and within 25% four times in five, though small ones can be far off."}, "notes": ["The gradients are for atoms at rest. Vzz is the tensor's principal value of largest size. A coupling is the size of eQVzz/h, for the isotope's tabulated quadrupole moment Q (Stone, IAEA, INDC(NDS)-0833, 2021).", "The gradient at Ni is less sure than the known error says. In our repeats of gradients over 0.3 × 10²¹ V/m² that passed our other checks, our DFT code's and VASP's sizes differed by over a quarter at 17 of 48 sites of Ni and 12 of 44 of Ir, against 4% of all others.", "In our tests on five metals of lanthanides with 4f in the core, each relaxed in both codes, our DFT code's and VASP's gradients at atoms other than the lanthanide and Pt differed by up to a quarter, and small ones and their asymmetries by more.", "Any hyperfine field from the 4f moments of Nd is left out.", "The remaining notes are on the crystal's structure and ground state.", "Nd is calculated as trivalent, with its 4f electrons held in the core, so their moment and levels are left out. Its PAW file is pslibrary's, regenerated with an added f projector that was set by agreement with VASP."], "caution": "Some of these results are doubtful; see the notes after them.", "structure": {"cell": {"a": 8.999}, "sites": [["Nd", "12e", 0.2915, 0, 0], ["Ni", "24h", 0, 0.3345, 0.3345], ["Ga", "8c", 0.25, 0.25, 0.25]], "relaxed_in": "r²SCAN", "starting_structure": "a calculated one from the Materials Project"}, "values": {"sites": {"Nd": {"Vzz_1e21_V_per_m2": null}, "Ni": {"Vzz_1e21_V_per_m2": -2.4, "asymmetry": 0.01, "isotope": "61Ni", "quadrupole_coupling_size_MHz": 9.4, "highest_NQR_line_MHz": 4.7}, "Ga": {"Vzz_1e21_V_per_m2": 3.3, "asymmetry": 0.0, "Vzz_axis": "along ⟨111⟩", "isotope": "69Ga", "quadrupole_coupling_size_MHz": 13.6, "highest_NQR_line_MHz": 6.82}}}, "ground_state": {"method": "r²SCAN", "program": "our DFT code", "energy_above_hull_meV_per_atom": 15, "magnetic_order_without_4f_moments": "none"}, "notes_on_the_results": {"notes": ["In 10²¹ V/m², Vzz comes out as +15.5 (asymmetry 0.00) at Nd. That isn't given as a value, since the 4f electrons are frozen as a round shell, which leaves out their own gradient.", "Among the atoms of Ga, Vzz lies along 4 different directions.", "By Löwdin's projections, Ga's p orbital along the axis of Vzz holds 0.86 electrons, and the two across it 0.88 each on average. These counts move charge from anions to cations, so they compare only between sites with like neighbours, and to about 0.03 electron. In our tests an imbalance of under 0.2 electron followed the gradient poorly.", "At Ni, a coarser mesh of k-points may change the gradient by up to a quarter, or by 0.04 × 10²¹ V/m² where it is small."]}, "run_times": {"this_property": ["Our DFT code, r²SCAN single point with electric field gradients (22 atoms, 8×8×8 k-mesh): 16 s on 16 vCPUs (AMD EPYC).", "Our DFT code, r²SCAN single point with electric field gradients (22 atoms, 7×7×7 k-mesh): 36 s on 4 vCPUs (AMD EPYC).", "Our DFT code, r²SCAN single point (22 atoms, 7×7×7 k-mesh): 52 s on 4 vCPUs (AMD EPYC).", "Together these used 10 vCPU-minutes."]}}